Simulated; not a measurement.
{"formula": "Sc2InS4", "space_group": "Fd-3m", "property": "optical response and colour of a metal", "method": {"name": "r²SCAN", "program": "dft", "known_error": "In our tests on 21 metals, its reflectance near 633 nm missed the measured one by 4 percentage points in the median, but by 19 to 28 in copper, TiN and AuAl₂, and in an earlier test by 38 in VN."}, "notes": ["The spectrum is that of independent particles, without local fields or spin–orbit coupling. The free electrons' damping isn't calculated, but taken as 0.1 eV. The transitions between bands are smeared by 0.1 eV, and their lifetimes, which would smooth peaks and dips, are left out.", "A reflectance is a flat surface's at normal incidence, and the colour is that of its mirror reflection in daylight. They and ε are means over polarisations. The film is free-standing and has that mean ε, and the sunlight is AM1.5G. The sphere is far smaller than the wavelength, and a value for a range is a mean over photon energy. The dip is the lowest clear local minimum from 390 to 750 nm, and its place is only rough.", "The lowest plasmon is taken as the first energy at which ε₁ rises through zero with an ε₂ under 2, or under 5 if that zero is sharp. The strongest peak of energy loss can lie far higher. Over 8 eV ε₁ often grazes zero, so the plasmon can be many eV wide, and another zero could have counted. Its energy hasn't been tested against measurement."], "structure": {"origin_choice": 2, "cell": {"a": 10.817}, "sites": [["Sc", "16c", 0, 0, 0], ["In", "8b", 0.375, 0.375, 0.375], ["S", "32e", 0.2396, 0.2396, 0.2396]], "relaxed_in": "r²SCAN", "starting_structure": "a calculated one from the Alexandria database"}, "values": {"unscreened_plasma_energy_of_free_electrons_eV": 2.53, "lowest_plasmon_eV": 18.11, "interband_onset_eV": null, "reflectance_percent": {"450 nm": 22, "550 nm": 14, "633 nm": 14, "650 nm": 15}, "permittivity_at_633_nm": {"ε1": 3.4, "ε2": 2.3}, "dip_in_reflectance": {"wavelength_nm": 600, "reflectance_percent": 12}, "interband_ε2": {"0.5 eV": 2.6, "0.75 eV": 6.4, "1 eV": 7.1, "1.25 eV": 2.7, "1.5 eV": 1.9, "2 eV": 1.8, "3 eV": 1.8, "5 eV": 4.9}, "colour_CIELAB": {"L*": 45, "a*": 1, "b*": -15, "C*": 15}, "sunlight_absorbed_by_an_opaque_piece_percent": 76, "daylight_through_a_10_nm_film_percent": 86, "absorption_of_a_small_sphere_in_water_um2_per_um3": {"400 to 700 nm": 4.1, "700 to 1350 nm": 12}, "mean_interband_ε2_from_800_to_2500_nm": 4.4}, "ground_state": {"method": "r²SCAN", "program": "dft", "energy_above_hull_meV_per_atom": 59, "magnetic_order": "none"}, "notes_on_the_results": {"notes": ["The mean ε₁ first rises through zero at 0.80 eV, but with an ε₂ of 8.6 that is too damped to count as a plasmon. The lowest zero that is sharp, or has little loss, is the plasmon at 18.11 eV.", "Up to 8 eV, the mean ε₂ of the transitions between bands has 5 peaks, of which the lowest in energy and the most prominent are 8.2 at 0.9 eV, 9.7 at 3.6 eV, 8.1 at 4.1 eV and 10 at 6.0 eV. It is already over 1 at 0.3 eV, the lowest energy that is looked at, so no onset is given. But it falls under 1 higher up. Counting only energies below 5 eV, it stays there longest from 2.13 eV, and that stretch ends at 2.64 eV. A clear window, in which it stays under 1 just above the plasmon, is looked for only where the plasmon lies under 5 eV.", "Between 0.5 and 5 eV, a small sphere of it in water absorbs with its most prominent peak at 1.16 eV, where its cross-section for each volume is 22 μm² per μm³ and ε is −1.0 + 4.2i. By 5 eV that cross-section has risen further, to 27. The sphere's plasmon needs ε₁ near −3.5 and a small ε₂."]}, "run_times": {"this_property": ["r²SCAN single point with independent-particle optics (14 atoms, 6×6×6 k-mesh, 109 empty bands): 15 min on 4 vCPUs (AMD EPYC)."]}}